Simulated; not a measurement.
{"title": "HF turning OH into H₂O, with a second HF as the proton's relay, on aminated monoclinic HfO₂(001), with 3.8 bridging NH₂ and 3.8 bridging OH per nm²", "sort": "an anion's removal by an acid", "process": "chemical etching, by neutral molecules or atoms in a vacuum, with no ions, light or solvent", "equation": "*Hf + *OH + HF(g) + HF(g) → *Hf–F + HF(g) + H₂O(g)", "notation": "A star marks an atom that is bound to the rest of the solid, a dot a dangling bond, and (g) one molecule or atom in the gas.", "surface": "aminated monoclinic HfO₂(001), with 3.8 bridging NH₂ and 3.8 bridging OH per nm².", "molecules": ["HF, hydrogen fluoride"], "series": [{"series": "A molecule parts over two of the surface's atoms (the etchant: HF; the surface: aminated monoclinic HfO₂(001), with 3.8 bridging NH₂ and 3.8 bridging OH per nm²; the atoms to which its halves are drawn: Hf and OH)", "what_changes": "the proton's relay", "here": "HF"}, {"series": "A molecule parts over two of the surface's atoms (the etchant: HF; the proton's relay: HF; the atoms to which its halves are drawn: a cation and OH)", "what_changes": "the surface and its site", "here": "aminated monoclinic HfO₂(001), with 3.8 bridging NH₂ and 3.8 bridging OH per nm²; Hf and OH"}], "method": {"slab": "The slab was cut from the bulk crystal, with 4 trilayers, of which the lowest is held. NH₃ was split on it, at places that were sought with the learned potential PET-MAD and ranked in r²SCAN+rVV10. Its back has the same ending, which is held too. For this record DFT relaxed all but the 40 held atoms of the slab's 128 (Hf₃₂N₈H₂₄O₆₄), in a periodic cell of 10.18 by 10.37 Å at 90° (1.06 nm²) that is 27.5 Å high.", "dft": "Plane-wave PAW DFT, with a cutoff of 570 eV (around which the plane waves fade out), the Γ point alone, Gaussian smearing of 0.01 eV and a dipole correction. Each gas is one molecule in a box, at the same cutoff. Structures were converged on r²SCAN+rVV10's own forces, to 0.03 eV/Å unless a doubt says otherwise, by our optimiser, in which a learned potential only chooses the next point. Each energy is then a single point with a search for lower electronic states, magnetic ones included. The values in HSE06-D3(BJ), rev-vdW-DF2, RPBE and ωB97M-V are such single points on r²SCAN+rVV10's structures, and not those methods' own minima or saddles. RPBE has no dispersion term, so can put a state that dispersion binds, as it does a large adsorbed molecule, far too high.", "search": "Paths were searched with the potential PET-MAD (PET-MAD-S 1.6, learned from r²SCAN without spin), with D3(BJ) added. From 4 choices of reacting atoms it relaxed 128 poses with the bonds half made, tried to climb from 7 of them to saddles, and drove the bonds from 16 other starts, and found 10 paths, repeats included. The choices were of these sorts: over two bonded atoms; over two atoms that aren't bonded. One of the lowest paths was then tried in DFT. A lower path, or another reaction altogether, may exist. Any barrier between the gas and the path's start wasn't searched for in DFT. Beside those counts, a second search from 22 new starts, with another learned potential, offered DFT one further path. The lowest product was also sought by a second search, from new starts.", "zero_point_terms": "They are harmonic, from the vibrations of 16 atoms at and around the reacting bonds, with all the others held."}, "known_errors": ["This sort of step hasn't been checked against measurements. Where 17 saddles from the same search were set against experiments, mostly for small molecules on silicon and metals, r²SCAN+rVV10's energy from the gas was off by 0.38 eV on average (70% of their mean size), and too low in 16.", "In a random 44 steps with a whole barrier, a harder search from another seed moved that by a mean 0.04 eV (3%), and lowered no highest saddle by over 0.05 eV, but in two it found only a barrier 0.3 or 0.5 eV (5 or 48%) higher. Of eight with a partial or stray path, it lowered one by 1.05 eV (75% of those barriers' mean). Of 11 with no barrier, it gave a saddle in one. ", "Energies are electronic ones, extrapolated to no smearing, with no zero-point, thermal or entropy terms and no spin–orbit coupling. They hold for this slab and coverage, and the slab's size wasn't varied for this case."], "doubts": ["Some of these results are doubtful; see the notes after them."], "reacting_bonds": {"mechanism_searched": "The molecule's F goes to Hf. Its H goes to OH, which leaves as H₂O. The proton goes by way of a second HF, which takes it and gives up one of its own.", "site_and_mechanism": "over two bonded atoms", "bonds_to_form": ["Hf101–F129", "F131–H130", "O107–H132"], "bonds_to_break": ["F129–H130", "F131–H132"], "bonds_free_to_break_or_stay": ["O107–Hf100", "O107–Hf101"]}, "outcome": "No barrier was found along this path. DFT followed it downhill to the reacted state. It starts 0.58 eV below the reactants apart, with the gas's nearest atom 2.3 Å from one of the surface's. The step's largest rise is from the path's end to the products apart. No H₂O forms on this path, since its O passes an old proton on as it takes the new one, so the path only splits the acid. Once what leaves is taken away, F129 moves by 2.7 Å and bonds to Hf100. No path with both motions was calculated, and one may rise higher.", "values": [{"quantity": "barrier from the path's start to its end, on a path that forms no H₂O", "definition": "No saddle was found, in r²SCAN+rVV10. The other methods didn't test that.", "eV": {"r²SCAN+rVV10": 0.0}}, {"quantity": "largest rise, with further reactions", "definition": "Each method's own largest rise from one state to a later one, between the reactants and the products, among the states that it calculated. In r²SCAN+rVV10 it's from the path's end to the products apart. It isn't that of the equation as written, since other bonds have changed too (in the path's end, H110–O116 formed, and O107–H110 parted).", "eV": {"r²SCAN+rVV10": 1.97, "HSE06-D3(BJ)": 1.84, "rev-vdW-DF2": 1.68, "RPBE": 0.66, "ωB97M-V": 1.87}, "agreement": "The slab's 4 methods with dispersion span 0.29 eV, or 15% of r²SCAN+rVV10's value.", "zero_point_term_to_add_eV": {"r²SCAN+rVV10": -0.19}}, {"quantity": "reaction energy", "definition": "The energy of the products apart less that of the reactants apart. It's negative where the step releases energy. The surface after was relaxed from this path's end, and may not be in its lowest form.", "eV": {"r²SCAN+rVV10": -0.32, "HSE06-D3(BJ)": -0.25, "rev-vdW-DF2": -0.28, "RPBE": -0.5, "ωB97M-V": -0.29}, "agreement": "The slab's 4 methods with dispersion agree on the sign, and span 0.07 eV, or 22% of r²SCAN+rVV10's value. RPBE, without dispersion, has the same sign as r²SCAN+rVV10.", "zero_point_term_to_add_eV": {"r²SCAN+rVV10": 0.0}}, {"quantity": "reaction energy before anything leaves, with further reactions", "definition": "The energy of the path's end less that of the reactants apart. It isn't that of the equation as written, since other bonds have changed too (in the path's end, H110–O116 formed, and O107–H110 parted).", "eV": {"r²SCAN+rVV10": -2.29, "HSE06-D3(BJ)": -2.1, "rev-vdW-DF2": -1.97, "RPBE": -1.16, "ωB97M-V": -2.16}, "agreement": "The slab's 4 methods with dispersion agree on the sign, and span 0.32 eV, or 14% of r²SCAN+rVV10's value. RPBE, without dispersion, has the same sign as r²SCAN+rVV10.", "zero_point_term_to_add_eV": {"r²SCAN+rVV10": 0.19}}, {"quantity": "desorption energy of what leaves, with further reactions", "definition": "The energy of the products apart less that of the path's end. It includes the surface's relaxation afterwards, and no barrier to it was searched for. It isn't that of the equation as written, since other bonds have changed too (in the path's end, H110–O116 formed, and O107–H110 parted).", "eV": {"r²SCAN+rVV10": 1.97, "HSE06-D3(BJ)": 1.84, "rev-vdW-DF2": 1.68, "RPBE": 0.66, "ωB97M-V": 1.87}, "agreement": "The slab's 4 methods with dispersion agree on the sign, and span 0.29 eV, or 15% of r²SCAN+rVV10's value. RPBE, without dispersion, has the same sign as r²SCAN+rVV10.", "zero_point_term_to_add_eV": {"r²SCAN+rVV10": -0.19}}], "notes": ["A separate search over sites and conformers found no product of this equation alone that lies more than 0.05 eV below this path's."], "states": {"about": "All of these are r²SCAN+rVV10's, unless a key names another method. An atom's number is its place in the cell, and a bonded neighbour is any atom within about 1.3 times the sum of the covalent radii, which at a saddle can be a mere contact. Energies count from the surface before the step, with any arriving gas far away. Stiff vibrations are the harmonic ones above 1300 cm⁻¹, of the atoms around the reacting bonds alone. A slab's gap and edges are those of the whole thin slab at its k-points, surface states and underside included, so they aren't the material's own. Where a molecule has no bound empty level, its LUMO is a state of its box. The dipole is the whole cell's, and is positive where its positive end is on top.", "in_order": [{"state": "the surface before the step", "is": "a minimum", "lengths_Å": {"O107–Hf100": 2.17, "O107–Hf101": 2.14}, "stiff_vibrations_per_cm": [1563, 3123, 3501, 3581], "bonded_neighbours_Å": {"Hf100": "O113 2.02, O96 2.05, O107 2.17, O91 2.20, O84 2.22, O85 2.27, N119 2.30", "Hf101": "O114 1.98, O89 2.05, O95 2.06, O107 2.14, O88 2.20, N117 2.20", "O107": "H110 0.99, Hf101 2.14, Hf100 2.17"}, "bader_charges_e": {"Hf100": 2.7, "Hf101": 2.66, "O107": -1.34}, "gap_eV": {"r²SCAN+rVV10": 4.27, "HSE06-D3(BJ)": 5.37}, "band_edges_from_the_vacuum_eV": {"r²SCAN+rVV10": {"highest_filled": -6.02, "lowest_empty": -1.75}, "HSE06-D3(BJ)": {"highest_filled": -6.7, "lowest_empty": -1.33}}, "dipole_e_Å": -0.01}, {"state": "the first arriving gas", "is": "a molecule of HF", "lengths_Å": {"F129–H130": 0.92}, "stiff_vibrations_per_cm": [4095], "bonded_neighbours_Å": {"F129": "H130 0.92", "H130": "F129 0.92"}, "bader_charges_e": {"F129": -0.72, "H130": 0.72}, "homo_lumo_gap_eV": {"r²SCAN+rVV10": 9.73, "HSE06-D3(BJ)": 10.74}}, {"state": "the second arriving gas", "is": "a molecule of HF", "lengths_Å": {"F131–H132": 0.92}, "stiff_vibrations_per_cm": [4095], "bonded_neighbours_Å": {"F131": "H132 0.92", "H132": "F131 0.92"}, "bader_charges_e": {"F131": -0.72, "H132": 0.72}, "homo_lumo_gap_eV": {"r²SCAN+rVV10": 9.73, "HSE06-D3(BJ)": 10.74}}, {"state": "the path's start", "is": "no minimum, but the point from which DFT's free relaxation began, as the potential's search placed it", "energy_eV": -0.58, "lengths_Å": {"Hf101–F129": 4.11, "F131–H130": 1.74, "O107–H132": 2.38, "F129–H130": 0.93, "F131–H132": 0.93, "O107–Hf100": 2.21, "O107–Hf101": 2.17}}, {"state": "the path's end", "is": "a minimum", "energy_eV": -2.29, "lengths_Å": {"Hf101–F129": 2.1, "F131–H130": 1.0, "O107–H132": 0.97, "F129–H130": 1.35, "F131–H132": 2.65, "O107–Hf100": 2.11, "O107–Hf101": 2.18}, "stiff_vibrations_per_cm": [1563, 2610, 3445, 3491, 3570, 3612], "bonded_neighbours_Å": {"Hf100": "O113 2.02, O96 2.04, O107 2.11, O84 2.21, O91 2.22, O85 2.24, N119 2.35", "Hf101": "O114 2.00, O95 2.10, O89 2.15, O107 2.18, O88 2.28, F129 2.10, N117 2.22", "O107": "H132 0.97, Hf100 2.11, Hf101 2.18", "F129": "Hf101 2.10", "H130": "F131 1.00", "F131": "H130 1.00", "H132": "O107 0.97"}, "bader_charges_e": {"Hf100": 2.69, "Hf101": 2.73, "O107": -1.31, "F129": -0.79, "H130": 0.75, "F131": -0.79, "H132": 0.6}, "gap_eV": {"r²SCAN+rVV10": 4.19, "HSE06-D3(BJ)": 5.29}, "dipole_e_Å": -0.3, "other_bonds_since_the_reactants": "H110–O116 formed, and O107–H110 parted"}, {"state": "the surface after the step", "is": "a minimum", "lengths_Å": {"Hf101–F129": 2.11}, "stiff_vibrations_per_cm": [1564, 3500, 3579], "bonded_neighbours_Å": {"Hf100": "O113 2.00, O96 2.05, O91 2.19, O84 2.22, O85 2.22, F129 2.15, N119 2.27", "Hf101": "O114 1.96, O95 2.04, O89 2.06, O88 2.17, F129 2.11, N117 2.20", "F129": "Hf101 2.11, Hf100 2.15"}, "bader_charges_e": {"Hf100": 2.71, "Hf101": 2.67, "F129": -0.8}, "gap_eV": {"r²SCAN+rVV10": 4.21, "HSE06-D3(BJ)": 5.29}, "band_edges_from_the_vacuum_eV": {"r²SCAN+rVV10": {"highest_filled": -5.98, "lowest_empty": -1.77}, "HSE06-D3(BJ)": {"highest_filled": -6.64, "lowest_empty": -1.36}}, "dipole_e_Å": -0.02, "other_bonds_since_the_reactants": "Hf100–F129 formed"}, {"state": "the first leaving gas", "is": "a molecule of HF", "lengths_Å": {"F131–H130": 0.92}, "stiff_vibrations_per_cm": [4091], "bonded_neighbours_Å": {"H130": "F131 0.92", "F131": "H130 0.92"}, "bader_charges_e": {"H130": 0.72, "F131": -0.72}, "homo_lumo_gap_eV": {"r²SCAN+rVV10": 9.74, "HSE06-D3(BJ)": 10.74}}, {"state": "the second leaving gas", "is": "a molecule of H₂O", "lengths_Å": {"O107–H132": 0.96}, "stiff_vibrations_per_cm": [1642, 3811, 3913], "bonded_neighbours_Å": {"O107": "H132 0.96, H110 0.96", "H132": "O107 0.96"}, "bader_charges_e": {"O107": -1.14, "H132": 0.57}, "homo_lumo_gap_eV": {"r²SCAN+rVV10": 7.22, "HSE06-D3(BJ)": 7.97}}]}, "structures": {"about": "Positions in Å of the reacting groups and the atoms that hold them, with the vacuum along +z. The minima and saddles are r²SCAN+rVV10's. The slab is periodic in its plane, so two bonded atoms may be printed a cell apart.", "the path's start": "O84 0.86 8.70 14.11; O85 2.70 6.45 14.63; O88 -2.38 11.63 14.63; O89 -1.91 9.11 14.94; O91 3.18 9.11 14.92; O95 -0.12 12.13 15.76; O96 -0.13 6.99 15.78; Hf100 1.67 7.93 16.03; Hf101 -1.34 10.56 16.28; O107 0.50 9.59 16.90; H110 1.14 10.32 17.09; O113 2.31 6.39 17.16; O114 -2.79 11.56 17.15; O116 2.31 11.56 17.14; N117 -2.14 8.98 17.61; N119 3.01 8.99 17.58; F129 -0.42 11.69 20.12; H130 -0.19 10.82 20.36; F131 0.24 9.15 20.14; H132 0.15 9.13 19.21", "the path's end": "O84 0.92 8.62 14.01; O85 2.73 6.46 14.59; O88 -2.38 11.66 14.64; O89 -1.87 9.14 14.96; O91 3.21 9.11 14.88; O95 -0.11 12.19 15.69; O96 -0.11 6.95 15.72; Hf100 1.68 7.90 15.95; Hf101 -1.35 10.65 16.41; O107 0.51 9.52 16.61; H110 2.15 11.56 18.15; O113 2.34 6.40 17.13; O114 -3.00 11.55 17.10; O116 2.31 11.58 17.18; N117 -2.19 8.98 17.59; N119 2.99 9.02 17.56; F129 -0.57 11.37 18.22; H130 0.47 11.16 19.06; F131 1.35 11.05 19.53; H132 1.06 10.19 17.05"}, "notes_on_the_results": {"doubts": ["By the path's end, H110–O116 formed, and O107–H110 parted too. The equation doesn't show that, and the energies include it."]}, "run_times": ["search for the step's paths with the learned potential PET-MAD and D3(BJ) (132 atoms): 1,835 s on 16 vCPUs (Intel Xeon).", "starts for a second search with the learned potential PET-MAD and D3(BJ) (132 atoms): 414 s on 8 vCPUs (AMD EPYC).", "searches for saddles and their ends with a learned potential, and not DFT (132 atoms): 55 s on one shared H100.", "single points on a second search's paths with the learned potential PET-MAD and D3(BJ) (132 atoms): 109 s on 4 vCPUs (AMD EPYC).", "r²SCAN+rVV10 relaxation, with the learned potential PET-MAD choosing the steps, 6 runs (127 to 128 atoms): 44 to 188 s each on 16 vCPUs (AMD EPYC).", "r²SCAN+rVV10 single point, with a search for lower electronic states, 8 runs (127 to 132 atoms): 93 to 1,233 s each on 16 vCPUs (AMD EPYC, Intel Xeon, Intel Xeon 6975P-C).", "r²SCAN+rVV10 relaxation of a molecule in the DFT code, with the learned potential PET-MAD choosing the steps, 3 runs (2 to 3 atoms): 11 to 34 s each on 8 vCPUs (AMD EPYC, Intel Xeon).", "r²SCAN+rVV10 single point of a molecule in the DFT code, with a search for lower electronic states, 3 runs (2 to 3 atoms): 17 to 33 s each on 8 vCPUs (AMD EPYC, Intel Xeon).", "r²SCAN+rVV10 search for saddles and their ends in the DFT code, with the learned potential PET-MAD choosing the steps (132 atoms): 411 s on 16 vCPUs (AMD EPYC).", "search for the lowest product with the learned potential PET-MAD and D3(BJ), 2 runs (130 to 132 atoms): 503 to 568 s each on 16 vCPUs (AMD EPYC).", "first guesses at the step's saddles with the learned potential PET-MAD and D3(BJ) (130 atoms): 349 s on 16 vCPUs (AMD EPYC).", "relaxations with a learned potential, and not DFT (127 atoms): 34 s on one shared H100.", "checks of the proposed structures with the learned potential PET-MAD and D3(BJ) (130 atoms): 43 s on 8 vCPUs (AMD EPYC).", "relaxations with the learned potential PET-MAD and D3(BJ) (127 atoms): 54 s on 8 vCPUs (AMD EPYC).", "rev-vdW-DF2 single point of a molecule in the DFT code, with a search for lower electronic states, 3 runs (2 to 3 atoms): 9 to 27 s each on 8 vCPUs (AMD EPYC).", "RPBE single point of a molecule in the DFT code, with a search for lower electronic states, 3 runs (2 to 3 atoms): 6 to 13 s each on 8 vCPUs (AMD EPYC, Intel Xeon).", "HSE06-D3(BJ) single point of a molecule in the DFT code, with a search for lower electronic states, 3 runs (2 to 3 atoms): 12 to 27 s each on 8 vCPUs (AMD EPYC, Intel Xeon).", "ωB97M-V single point of a molecule in the DFT code, with a search for lower electronic states, 3 runs (2 to 3 atoms): 30 to 67 s each on 8 vCPUs (AMD EPYC, Intel Xeon).", "rev-vdW-DF2 single point, with a search for lower electronic states (128 atoms): 45 s on 16 vCPUs (AMD EPYC).", "RPBE single point, with a search for lower electronic states (128 atoms): 39 s on 16 vCPUs (AMD EPYC).", "HSE06-D3(BJ) single point, with a search for lower electronic states (128 atoms): 20 s on one H200.", "ωB97M-V single point, with a search for lower electronic states (128 atoms): 42 s on one H200.", "rev-vdW-DF2 single points on 2 structures in the DFT code, with a search for lower electronic states (132 atoms): 198 s on 16 vCPUs (AMD EPYC).", "RPBE single points on 2 structures in the DFT code, with a search for lower electronic states (132 atoms): 127 s on 16 vCPUs (AMD EPYC).", "HSE06-D3(BJ) single points on 2 structures in the DFT code, with a search for lower electronic states (132 atoms): 33 s on one H200.", "ωB97M-V single points on 2 structures in the DFT code, with a search for lower electronic states (132 atoms): 95 s on one H200.", "r²SCAN+rVV10 force constants by finite differences in the DFT code, 3 runs (127 to 132 atoms): 940 to 1,751 s each on 16 vCPUs (AMD EPYC 9755, Intel Xeon 6975P-C).", "r²SCAN+rVV10 force constants by finite differences in the DFT code, 3 runs (2 to 3 atoms): 25 to 71 s each on 8 vCPUs (AMD EPYC, Intel Xeon)."]}